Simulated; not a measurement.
{"formula": "Ca4P2Se", "space_group": "Fd-3m", "property": "orbital make-up of the electronic states", "method": {"name": "r²SCAN+rVV10, with Löwdin's projections of the states", "program": "our DFT code", "known_error": "In our tests on 61 crystals, our DFT code and VASP agreed within 0.05 eV on a centre and 1 point on a share nine times in ten, but another choice of orbitals often changes a share by 10 to 60% of itself, and typically moves a centre by 0.1 eV, or by 0.3 for an early metal's d and 0.7 for a metal's p."}, "notes": ["Our DFT code projects the states on free atoms' orbitals, made orthogonal by Löwdin's method, and our own script averages over energy, so counts and shares are approximate.", "A shell's centre is the mean energy of the middle 80% of its filled states, over all its element's atoms, and its marks are the means around their 10% and 90% points. Its count includes its share of the bonds, so a formally empty shell has one too.", "Energies are from the valence-band top, and states are counted down to −17 eV. A shell may have gaps between its marks, so its centre is a mean and needn't be a level. Weight in a distant band can pull a mark far out, and the centre too.", "The shares of the highest filled and the lowest empty state are means over any states that are degenerate with them. Those within 0.3 eV can differ, since a flatter band nearby can outweigh that state.", "The empty d shell of Ca is projected on for the shares, and not for the counts.", "The d shell of Ca is wide enough to take in part of the neighbours' states, so its weight in the filled states can be too high.", "These states are calculated without spin–orbit coupling, which would split Se 4p.", "The remaining notes are on the crystal's structure and ground state.", "The gap in r²SCAN+rVV10 is typically 20 to 30% too narrow, by our tests."], "caution": "Some of these results are doubtful; see the notes after them.", "values": {"filled_shells": {"P 3p": {"electrons_per_atom": 5.0, "centre_eV": -0.66, "lower_mark_eV": -1.6, "upper_mark_eV": -0.1}, "Se 4p": {"electrons_per_atom": 5.4, "centre_eV": -1.82, "lower_mark_eV": -2.2, "upper_mark_eV": -1.0}}, "shares_within_0.3_eV_of_the_valence_band_top_percent": {"P 3p": 75, "Ca 3d": 22, "the rest": 2}, "shares_within_0.3_eV_of_the_conduction_band_bottom_percent": {"Ca 3d": 46, "P 3p": 2, "Se 4p": 1, "the rest": 51}, "shares_of_the_highest_filled_state_percent": {"P 3p": 79, "Ca 3d": 19, "the rest": 2}, "shares_of_the_lowest_empty_state_percent": {"Ca 3d": 37, "the rest": 63}}, "structure": {"origin_choice": 2, "cell": {"a": 12.003}, "sites": [["Ca", "32e", 0.2355, 0.2355, 0.2355], ["P", "16c", 0, 0, 0], ["Se", "8b", 0.375, 0.375, 0.375]], "relaxed_in": "r²SCAN+rVV10", "starting_structure": "a calculated one from the Alexandria database"}, "ground_state": {"method": "r²SCAN+rVV10", "program": "our DFT code", "energy_above_hull_meV_per_atom": 96, "magnetic_order": "none"}, "notes_on_the_results": {"notes": ["The rest of the states lies in shells that aren't named, such as most elements' outer s, or in no orbital, as between the atoms. At the conduction-band bottom it is so large that the named shells are a poor description. Most metals' empty p shells aren't projected on, so their neighbours' counts and shares take in part of that weight."]}, "run_times": {"this_property": ["Our DFT code, r²SCAN+rVV10 single point with density of states, 2 runs (14 atoms, 4×4×4 k-mesh, 8×8×8 k-mesh for the density of states): 17 to 18 s each on 16 vCPUs (AMD EPYC).", "Of these, the runs added for the analysis of the shells (methods run: r²SCAN+rVV10) used 4.8 vCPU-minutes.", "Of these, the runs added for the analysis of the band edges (methods run: r²SCAN+rVV10) used 4.5 vCPU-minutes.", "A calculation may also rest on runs that weren't added for it."]}}